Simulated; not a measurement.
{"formula": "BaNd2CuO5", "space_group": "P4/mbm", "property": "lattice thermal conductivity", "of": {"temperature_K": 600}, "method": {"name": "the phonons' Boltzmann equation with three-phonon, four-phonon and isotope scattering but none by spins, and wave-like tunnelling between branches, on forces from r²SCAN", "program": "Our DFT code, phono3py 4.13 and FourPhonon 1.3, with our own scripts for the force constants", "known_error": "In our test of r²SCAN near 300 K on 7 crystals with such strongly damped phonons, it was typically a factor of 1.4 from the measured value, and mostly too low. None of those was a metal or a magnet, or held hydrogen."}, "notes": ["The conductivity is a mean over directions, for the perfect lattice as it is at 0 K, whether or not that survives to this temperature.", "The force constants were fitted to the forces in 66 randomly displaced supercells, with Born charges found by perturbation theory in our DFT code with PBEsol+U, on the crystal as relaxed in that, with a U of 7 eV on Cu.", "The forces are those of the ferromagnetic state that was calculated, at 0 K. Heat that the spins carry is left out, and so is their scattering of phonons. That scattering would lower the lattice's part, above all where the spins are disordered. In our test at 300 K, MnF₂, MnO and MnTe, and NiO and Fe₂O₃ with a U, came out at 0.7 to 1.4 times their measured conductivities, but Cr₂O₃ at 3.4 times.", "The strongest bonds set the cubic forces' share, which says little of a loosely held atom.", "The carriers' medians are weighted by the heat that each mode carries, and that of the free path needn't be the product of the other two. These medians follow whichever modes still carry the heat, so more scattering can raise them.", "Branches are counted from the lowest at each wavevector.", "The phonons' mesh has 441 wavevectors, and a listed mode's share of the heat is that of all its equivalent wavevectors together. The modes nearest Γ also stand for the longer waves that the mesh misses, so their shares, and those of the lowest frequencies, depend on the mesh.", "Tunnelling between branches is in the conductivity, and is left out of the shares of the heat and of the medians.", "The 4f levels of Nd, which scatter phonons and hold heat in a real crystal, are left out.", "The heat capacity and the diffusivity too are the vibrations' alone.", "Wavevectors q are in the reciprocal axes of the conventional cell.", "Our tests of these vibrations against measurement had no crystal with a partly filled 4f shell in the core.", "The remaining notes are on the crystal's structure and ground state.", "Nd is calculated as trivalent, with its 4f electrons held in the core, so their moment and levels are left out. Its PAW file is pslibrary's, regenerated with an added f projector that was set by agreement with VASP.", "r²SCAN can choose the wrong magnetic order, or give one to a crystal that really has none."], "caution": "Some of these results are doubtful; see the notes after them.", "structure": {"cell": {"a": 6.72, "c": 5.824}, "sites": [["Ba", "2a", 0, 0, 0], ["Nd", "4h", 0.1723, 0.6723, 0.5], ["Cu", "2d", 0, 0.5, 0], ["O", "2b", 0, 0, 0.5], ["O", "8k", 0.3612, 0.8612, 0.2413]], "relaxed_in": "r²SCAN", "starting_structure": "a measured one from the Crystallography Open Database"}, "values": {"conductivity_W_per_m_K": 2.1, "conductivity_by_axis_W_per_m_K": {"a": 2.0, "b": 2.0, "c": 2.2}, "isotopically_pure_conductivity_W_per_m_K": 2.1, "conductivity_in_100_nm_grains_W_per_m_K": 1.9, "conductivity_by_axis_within_one_100_nm_grain_W_per_m_K": {"a": 1.8, "b": 1.8, "c": 1.9}, "frequency_below_which_heat_is_carried_in_100_nm_grains_cm-1": {"50%": 76, "90%": 372}, "percent_of_heat_by_the_lowest_three_branches_in_100_nm_grains": 52, "lattice_thermal_diffusivity_mm2_per_s": 0.77, "isochoric_heat_capacity_MJ_per_m3_K": 2.71, "heat_carriers": {"median_free_path_nm": 6.8, "median_speed_km_per_s": 2.6, "median_lifetime_ps": 2.8, "percent_of_heat_capacity_that_carries_half_the_heat": 1.2}, "frequency_below_which_heat_is_carried_cm-1": {"50%": 62, "90%": 320}, "percent_of_heat_by_frequency_cm-1": {"0 to 50": 37, "50 to 100": 25, "100 to 150": 15, "150 to 200": 5, "200 to 250": 5, "250 to 300": 2, "300 to 350": 1, "350 to 400": 2, "400 to 450": 2, "450 to 500": 2, "over 500": 4}, "percent_of_heat_by_branch": {"1": 17, "2": 22, "3": 20, "4": 1, "5": 1, "6": 0, "7 to 54": 39}, "modes_that_carry_the_most_heat": [{"branch": 3, "at": "q = (1/7, 0, 0)", "equivalent_wavevectors": 4, "frequency_cm-1": 38, "speed_km_per_s": 5.2, "lifetime_ps": 10, "percent_of_heat": 5.1}, {"branch": 2, "at": "q = (1/7, 0, 1/9)", "equivalent_wavevectors": 8, "frequency_cm-1": 31, "speed_km_per_s": 3.1, "lifetime_ps": 16, "percent_of_heat": 4.6}, {"branch": 3, "at": "q = (1/7, 0, 1/9)", "equivalent_wavevectors": 8, "frequency_cm-1": 50, "speed_km_per_s": 5.0, "lifetime_ps": 5.6, "percent_of_heat": 4.0}, {"branch": 3, "at": "q = (0, 0, 1/9)", "equivalent_wavevectors": 2, "frequency_cm-1": 38, "speed_km_per_s": 5.8, "lifetime_ps": 14, "percent_of_heat": 3.8}, {"branch": 2, "at": "q = (1/7, 0, 0)", "equivalent_wavevectors": 4, "frequency_cm-1": 23, "speed_km_per_s": 3.2, "lifetime_ps": 17, "percent_of_heat": 3.1}, {"branch": 1, "at": "q = (1/7, 0, 1/9)", "equivalent_wavevectors": 8, "frequency_cm-1": 29, "speed_km_per_s": 3.0, "lifetime_ps": 9.4, "percent_of_heat": 2.4}, {"branch": 2, "at": "q = (1/7, 1/7, 1/9)", "equivalent_wavevectors": 8, "frequency_cm-1": 38, "speed_km_per_s": 3.0, "lifetime_ps": 8.9, "percent_of_heat": 2.2}, {"branch": 3, "at": "q = (1/7, 1/7, 1/9)", "equivalent_wavevectors": 8, "frequency_cm-1": 62, "speed_km_per_s": 4.7, "lifetime_ps": 3.5, "percent_of_heat": 2.0}], "heat_capacity_weighted_anharmonic_linewidth_percent_of_frequency": 5.9, "cubic_forces_at_classical_thermal_displacements_percent_of_harmonic": 21, "four_phonon_percent_of_heat_carrying_phonons_scattering": 14, "tunnelling_percent_of_conductivity": 26}, "ground_state": {"method": "r²SCAN", "program": "our DFT code", "energy_above_hull_meV_per_atom": 0, "magnetic_order_without_4f_moments": "ferromagnetic", "kind_of_order_is_decided_in_this_method": false}, "notes_on_the_results": {"notes": ["The conductivity would be 13% higher without four-phonon scattering, and unchanged in the relaxation-time approximation.", "Our own correction for the longest sound waves, which phono3py's mesh samples poorly, gives 10% of the conductivity.", "The grains' walls are taken to scatter every phonon. The conductivity in grains includes 0.56 W/(m K) of tunnelling, which was calculated again with the walls' scattering added to the modes' widths. The values by axis within one grain include tunnelling.", "Tunnelling isn't calculated again for the mean values without four-phonon scattering and with one isotope of each element, but is held at 0.56 W/(m K).", "By the fitted force constants, the lowest optical mode at Γ is 87 cm⁻¹, moving the atoms mostly perpendicular to c, with 93% of its kinetic energy on Ba; and the lowest mode of the waves that double the cell, at X, is 63 cm⁻¹, moving the atoms mostly along c, with 43% of its kinetic energy on Nd and 42% on Ba. A mode can be low because its atoms are heavy, so these shares needn't show which atom is held most loosely.", "At 600 K its phonons are strongly damped. Heat then also shifts their frequencies, which is left out, and can change the value by a third or more.", "A separate calculation of its harmonic spectrum, by frozen waves, found no imaginary mode at its own wavevectors.", "The remaining notes are on the crystal's structure and ground state.", "The magnetic order is undecided, since the lowest states are too close to rank with confidence.", "The gap depends on the order: in r²SCAN and on the same k-points, another state, with opposed spins and no net moment, has a gap that is 0.13 eV wider.", "Without a U, the gap in r²SCAN of a compound with moments on an open d shell can be several times too narrow."]}, "run_times": {"this_property": ["Drawing of randomly displaced supercells: 1 s on 4 vCPUs (AMD EPYC).", "Our DFT code, r²SCAN single point, 70 runs (spin-polarised): from 19 s (54 atoms, 2×2×2 k-mesh) to 76 s (90 atoms, 12 k-points) on 16 vCPUs (AMD EPYC), summing to 45 min.", "Our DFT code, PBEsol+U single point, 5 runs (18 atoms, spin-polarised): from 6 s (24 k-points, light settings) to 24 s (144 k-points) on 4 vCPUs (AMD EPYC), summing to 57 s.", "Our DFT code, PBEsol+U search for the lowest filling of the orbitals, 2 runs (18 atoms, 3×3×3 k-mesh, spin-polarised, light settings): 5 to 7 s each on 4 vCPUs (AMD EPYC).", "Our DFT code, PBEsol+U relaxation (18 atoms, 36 k-points, spin-polarised, 7 steps): 60 s on 4 vCPUs (AMD EPYC).", "Our DFT code, PBEsol+U single point with band energies, 3 runs (18 atoms, 144 k-points, spin-polarised): from 9 s (bands at 22 k-points) to 23 s (bands at 40 k-points) on 16 vCPUs, summing to 45 s.", "Our DFT code, PBEsol+U DFPT permittivity and Born charges with their ground state (18 atoms, 54 k-points, 360-point k-mesh for the field's response in a reduced basis, spin-polarised): 5.0 min on 16 vCPUs (AMD EPYC).", "phono3py and FourPhonon, phonon Boltzmann transport with three-phonon scattering and randomly sampled four-phonon processes, after a fit of force constants to given forces (18 atoms, 441 three-phonon q-points): 3.0 min on 16 vCPUs (AMD EPYC).", "Together these used 15 vCPU-hours."]}}